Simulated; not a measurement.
{"formula": "Na2OsO5(O2)", "space_group": "P2_1", "property": "Mössbauer parameters", "of": {"nucleus": "189Os"}, "method": {"name": "r²SCAN", "program": "dft", "known_error": "These runs use the DFT code's usual PAW data, as the ground state did."}, "notes": ["The parameters are for atoms at rest. Velocities are for the γ ray of 36.2 keV. The coupling is eQVzz, for the ground level's tabulated quadrupole moment Q of +860 mb (Stone, IAEA, INDC(NDS)-0833, 2021).", "The hyperfine field rests on the calculated magnetic order, leaves out its orbital and dipolar parts, which can be as large, and isn't given as a value. It has hardly been tested at this nucleus, and may be several times off.", "The isomer shift is against a source of ¹⁸⁹Ir, from the density at the nucleus by a straight line that is fitted to the measured shifts of 5 sites. So few sites, none of them in an alloy, make the known error itself unsure, and three of them are complex ions, which we calculated in salts of our own choice. We haven't compared this nucleus's calculated couplings with measured ones.", "Spin–orbit coupling is left out, which can move the gradients at and beside Os. In our tests it moved some heavy elements' by next to nothing, and Bi's in Bi₂Se₃ by over half.", "The gradients are those of the magnetic state, whose order, uneven filling of the orbitals or slight distortion can give a site a gradient or an asymmetry that the structure's symmetry forbids.", "The remaining notes are on the crystal's structure and ground state.", "Where the moments lie on non-metals, the gap in r²SCAN can be far narrower than a hybrid functional's.", "r²SCAN can choose the wrong magnetic order, or give one to a crystal that really has none."], "caution": "The crystal's structure or ground state is in some doubt; see the notes after the results.", "structure": {"cell": {"a": 6.102, "b": 8.458, "c": 6.391, "beta": 88.32}, "sites": [["Na", "2a", 0.055, 0, 0.328], ["Na", "2a", 0.2443, 0.3673, 0.188], ["Os", "2a", 0.2507, 0.1485, 0.7558], ["O", "2a", 0.0602, 0.9981, 0.6913], ["O", "2a", 0.198, 0.1036, 0.0269], ["O", "2a", 0.2093, 0.3512, 0.8259], ["O", "2a", 0.2398, 0.212, 0.4873], ["O", "2a", 0.283, 0.6842, 0.6672], ["O", "2a", 0.358, 0.7241, 0.8314], ["O", "2a", 0.4788, 0.586, 0.2538]], "relaxed_in": "r²SCAN", "starting_structure": "a calculated one from the Alexandria database"}, "values": {"sites": {"Os": {"isomer_shift_mm_per_s": -3.22, "quadrupole_coupling_mm_per_s": -32.5, "Vzz_1e21_V_per_m2": -45.6, "asymmetry": 0.56, "Vzz_axis": "towards a neighbouring O", "contact_hyperfine_field_T": null}}}, "ground_state": {"method": "r²SCAN", "program": "dft", "energy_above_hull_meV_per_atom": 33, "magnetic_order": "ferromagnetic", "kind_of_order_is_decided_in_this_method": false}, "notes_on_the_results": {"notes": ["At Os the calculation gives a contact hyperfine field of −0.4 T, counted as positive along the crystal's net spin moment.", "By Löwdin's projections in the DFT code, Os's d orbitals hold 5.39 electrons, and dxy + dx²−y² − (dxz + dyz)/2 − dz² is +0.05, with z along the axis of Vzz. These counts move charge from anions to cations, so they compare only between sites with like neighbours, and to about 0.03 electron. A positive imbalance makes Vzz more positive, but uneven p orbitals, which aren't counted, often outweigh it.", "The remaining notes are on the crystal's structure and ground state.", "Learned potentials relaxed some other structures of this formula and put them higher, and DFT didn't calculate them, so one may still be lower.", "The magnetic order is undecided, since the lowest states are too close to rank with confidence.", "The gap depends on the order: in r²SCAN and on the same k-points, another state, with opposed spins and no net moment, has a gap that is 0.05 eV wider."]}, "run_times": {"this_property": ["r²SCAN single point with electric field gradients (20 atoms, 108 k-points, spin-polarised): 3.8 min on 4 vCPUs (Intel Xeon).", "r²SCAN single point (20 atoms, 108 k-points, spin-polarised): 28 s on 16 vCPUs (AMD EPYC).", "Together these used 23 vCPU-minutes."]}}